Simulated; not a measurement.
{"formula": "Mg2SiO4", "space_group": "Pnma", "property": "relaxed structure and ground state", "method": {"name": "vdW-DF-cx", "program": "VASP 6.6.1", "in_general": "The crystal is relaxed with density functional theory in VASP, a plane-wave PAW code, using vdW-DF-cx, a nonlocal van der Waals functional, with spin. DFT starts from a learned potential's guess (PET-MAD or PET-OMat) where that lies near the starting structure, and from the starting structure too where the guess goes far. A few collinear magnetic orders are tried wherever a moment survives, and the relaxation keeps the starting symmetry unless such an order lowers it. All this is at 0 K, for perfectly ordered crystals, without zero-point energy, spin–orbit coupling or a Hubbard U. VASP gives the energies, forces and stresses, and our own optimiser moves the atoms and the cell, with the stress corrected for the finite cutoff."}, "values": {"volume_Å3_per_atom": 10.49, "density_g_per_cm3": 3.18, "formation_energy_eV_per_atom": -2.936, "band_gap_eV": 4.81, "least_direct_gap_eV": 4.81, "magnetic_order": "none"}, "structure": {"cell": {"a": 10.234, "b": 6.006, "c": 4.78}, "sites": [["Mg", "4a", 0, 0, 0], ["Mg", "4c", 0.2231, 0.25, 0.4912], ["Si", "4c", 0.4063, 0.25, 0.9264], ["O", "4c", 0.054, 0.25, 0.7225], ["O", "4c", 0.4084, 0.25, 0.267], ["O", "8d", 0.1632, 0.5322, 0.2759]], "relaxed_in": "vdW-DF-cx", "starting_structure": "a measured one from the Crystallography Open Database", "before_relaxation": {"space_group": "Pnma", "cell": {"a": 10.201, "b": 5.983, "c": 4.755}, "sites": [["Mg", "4a", 0, 0, 0], ["Mg", "4c", 0.2227, 0.25, 0.4915], ["Si", "4c", 0.406, 0.25, 0.9264], ["O", "4c", 0.0531, 0.25, 0.7211], ["O", "4c", 0.4084, 0.25, 0.2653], ["O", "8d", 0.1627, 0.5332, 0.2778]]}}, "measured": ["Measured at an unlisted temperature: a = 10.201 Å, b = 5.983 Å and c = 4.755 Å (Yamazaki and Toraya, Journal of Applied Crystallography, 1999; COD 9014297). The relaxed volume is 1.2% larger. In the measured cell, the relaxed fractional coordinates put every atom within 0.02 Å of its measured place."], "notes_on_the_results": {"notes": ["Relaxed Mg₂SiO₄: space group Pnma, 28 atoms in the primitive cell, 10.49 Å³ per atom, 3.18 g/cm³", "Neighbours: Mg1 has 6 O (2 at 2.08, 2 at 2.09 and 2 at 2.14 Å) [MgO₆ octahedron, angles 75 to 105°]. Mg2 has 6 O at 2.05 to 2.22 Å [MgO₆ octahedron, angles 72 to 110°]. Si has 4 O (1 at 1.63, 2 at 1.65 and 1 at 1.67 Å) [SiO₄ tetrahedron, angles 102 to 116°]. O1 has 1 Si at 1.67 Å and 3 Mg (1 at 2.05 and 2 at 2.08 Å). O2 has 1 Si at 1.63 Å and 3 Mg (2 at 2.09 and 1 at 2.18 Å). O3 has 1 Si at 1.65 Å and 3 Mg (1 at 2.08, 1 at 2.14 and 1 at 2.22 Å). The shortest Mg–Si distance is 2.71 Å, Mg–Mg 3.00 Å and Si–Si 3.63 Å.", "Formation energy: −2.936 eV per atom, from hcp Mg (space group P6_3/mmc), Si (space group Fd-3m) and O₂ molecules.", "Magnetism: no moments survive from a start with parallel spins.", "Band gap (vdW-DF-cx): 4.81 eV, direct, at Γ."]}, "run_times": {"this_calculation": ["VASP, vdW-DF-cx single point, 2 runs (28 atoms): 60 s (16 k-points, spin-polarised, light settings) and 91 s (105 k-points) on 32 vCPUs (AMD EPYC).", "The learned potential PET-OMat, finite-difference Hessian to precondition DFT's relaxation (28 atoms): 11 s on 4 vCPUs (AMD EPYC).", "VASP, vdW-DF-cx relaxation (28 atoms, 16 k-points, 3 steps): 2.0 min on 32 vCPUs (AMD EPYC).", "VASP, vdW-DF-cx single point with band energies (28 atoms, 36 k-points, bands at 76 k-points): 2.9 min on 32 vCPUs (AMD EPYC).", "Together these used 4.0 vCPU-hours."]}}